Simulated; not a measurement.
{"formula": "UNi5", "space_group": "F-43m", "property": "electric field gradients and quadrupole couplings", "method": {"name": "r²SCAN", "program": "our DFT code", "known_error": "In our tests on 74 crystals, none a known magnet or with a U, 83 quadrupole couplings lay typically 10% from the measured ones, but small ones can be far off, and in four salts with nearly degenerate d orbitals Fe's Mössbauer splittings were mostly 1.6 to 3 times too large."}, "notes": ["The gradients are for atoms at rest. Vzz is the tensor's principal value of largest size. A coupling is the size of eQVzz/h, for the isotope's tabulated quadrupole moment Q (Stone, IAEA, INDC(NDS)-0833, 2021). A site's number counts its element's sites in the structure's order.", "Spin–orbit coupling is left out, which can move the gradients at and beside U. In our tests it moved some heavy elements' by next to nothing, and Bi's in Bi₂Se₃ by over half.", "The gradients are those of the magnetic state, whose order, uneven filling of the orbitals or slight distortion can give a site a gradient or an asymmetry that the structure's symmetry forbids. Where it makes a site's atoms differ, the largest is given. An NQR line leaves out the hyperfine field of that order, which would split it.", "The remaining notes are on the crystal's structure and ground state.", "A real form can lie above another if it is made at high pressure or temperature. DFT can also misrank two forms, as r²SCAN puts rutile above anatase, and hcp Co above bcc.", "A partly filled 5f shell has several states in r²SCAN, and a calculation can end in one that is up to 0.1 eV per atom above the lowest, with another gap and another ranking of the magnetic orders. In our tests, r²SCAN's volumes for metals with moments on uranium ran from 4% too small to 7% too large.", "DFT can miss strong correlation in the 5f bands of uranium, so the real states at the Fermi level may be quite different.", "r²SCAN can give a metal moments that are too large, or that the real one lacks, and can choose the wrong order."], "caution": "Some of these results are doubtful; see the notes after them.", "values": {"sites": {"U": {"Vzz_1e21_V_per_m2": 0.0}, "Ni1": {"Vzz_1e21_V_per_m2": 0.0}, "Ni2": {"Vzz_1e21_V_per_m2": -4.38, "asymmetry": 0.0, "Vzz_axis": "along ⟨111⟩", "isotope": "61Ni", "quadrupole_coupling_size_MHz": 17.1, "highest_NQR_line_MHz": 8.57}}}, "structure": {"cell": {"a": 6.705}, "sites": [["U", "4a", 0, 0, 0], ["Ni", "4c", 0.25, 0.25, 0.25], ["Ni", "16e", 0.6241, 0.6241, 0.6241]], "relaxed_in": "r²SCAN", "starting_structure": "a calculated one from the Materials Project"}, "ground_state": {"method": "r²SCAN", "program": "our DFT code", "energy_above_hull_meV_per_atom": 6, "magnetic_order": "ferrimagnetic"}, "notes_on_the_results": {"notes": ["By Löwdin's projections, Ni2's d orbitals hold 8.77 electrons, and dxy + dx²−y² − (dxz + dyz)/2 − dz² is +0.04, with z along the axis of Vzz. These counts move charge from anions to cations, so they compare only between sites with like neighbours, and to about 0.03 electron. A positive imbalance makes Vzz more positive, but uneven p orbitals, which aren't counted, often outweigh it.", "The gradient at Ni2 is less sure than the known error says. In our repeats of gradients over 0.3 × 10²¹ V/m² that passed our other checks, our DFT code's and VASP's sizes differed by over a quarter at 17 of 48 sites of Ni and 12 of 44 of Ir, against 4% of all others.", "The remaining notes are on the crystal's structure and ground state.", "The crystal lies 6 meV per atom above another structure of this formula, one built by analogy with a form of NpNi₅, in space group P6/mmm.", "The ground state's moments on uranium are the spins alone, without the orbital moments that spin–orbit coupling brings. The real moments on uranium, and their order, may be quite different, and in many such metals they vanish.", "Spin–orbit coupling takes the ground state's largest spin moment from 0.75 to 0.46 μB."]}, "run_times": {"this_property": ["Our DFT code, r²SCAN single point with electric field gradients, 2 runs (6 atoms, spin-polarised): 2.2 min (14×14×14 k-mesh) and 3.9 min (17×17×17 k-mesh) on 4 vCPUs (AMD EPYC).", "Our DFT code, r²SCAN single point (6 atoms, 11×11×11 k-mesh, spin-polarised): 87 s on 4 vCPUs (AMD EPYC).", "Together these used 30 vCPU-minutes."]}}